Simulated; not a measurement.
{"formula": "Ba2LaTaO6", "space_group": "P2_1/c", "property": "lattice thermal conductivity", "of": {"temperature_K": 600}, "method": {"name": "the phonons' Boltzmann equation with three-phonon, four-phonon and isotope scattering, and wave-like tunnelling between branches, on forces from r²SCAN", "program": "The DFT code, phono3py 4.13 and FourPhonon 1.3, with our own scripts for the force constants", "known_error": "In our tests near 300 K, some in PBEsol, crystals that were too anharmonic for this method or had imaginary modes came out at 0.3 to 4 times the measured value."}, "notes": ["The crystal is taken as perfectly ordered, and any mixing of its elements on one kind of site, as in a solid solution, would usually lower the conductivity, and greatly if their masses differ widely.", "An element's sites are numbered in the order in which the structure lists them.", "Wavevectors q are in the reciprocal axes of the conventional cell.", "The values leave out spin–orbit coupling.", "The remaining notes are on the crystal's structure and ground state.", "In a wide-gap oxide of Ti, V, Nb, Ta, Mo or W, the gap in r²SCAN is typically 0 to 15% below the measured edge of absorption, by our tests."], "caution": "Some of these results are doubtful; see the notes after them.", "values": {"conductivity_W_per_m_K": null}, "structure": {"cell": {"a": 6.165, "b": 6.097, "c": 10.537, "beta": 125.15}, "sites": [["Ba", "4e", 0.2585, 0.0067, 0.752], ["La", "2a", 0, 0, 0], ["Ta", "2d", 0.5, 0, 0.5], ["O", "4e", 0.2029, 0.0045, 0.2737], ["O", "4e", 0.3053, 0.7222, 0.0387], ["O", "4e", 0.3227, 0.2395, 0.5391]], "relaxed_in": "r²SCAN", "starting_structure": "a calculated one from the Materials Project"}, "ground_state": {"method": "r²SCAN", "program": "dft", "energy_above_hull_meV_per_atom": 0, "magnetic_order": "none"}, "notes_on_the_results": {"notes": ["The conductivity isn't settled, since at 600 K the calculated widths of its phonons are on average 19.6% of their frequencies, counting none as over 100%, and we trust this perturbation theory only up to 8%. Without four-phonon scattering, whose calculated rates are unsure once they are so high, the mean width would be 12.1%. The fitted force constants give no imaginary phonon.", "The solution itself came to 0.89 W/(m K), as a mean over directions. That and the figures below may be far off, and count as no values. In our tests, crystals that were too anharmonic mostly came out at 0.4 to 0.9 times their measured conductivities, but CuI at 4 times. The force constants were fitted to the forces in 70 randomly displaced supercells, with Born charges found by perturbation theory with r²SCAN.", "By direction, the solution came to 0.93 W/(m K) along a, 0.89 along b and 0.88 along c.", "The heat capacity is 2.44 MJ/(m³ K). In displacements as large as classical thermal motion's, the cubic forces are 22% of the harmonic ones. The strongest bonds set that figure, which says little of a loosely held atom. Over all the modes, most of which carry little heat, the phonons' widths are on average 19.6% of their frequencies, and would be 12.1% without four-phonon scattering. Four-phonon collisions make 33% of the scattering of those that carry the heat.", "Half of the heat is carried by phonons below 102 cm⁻¹, and nine tenths below 384, in a spectrum that reaches 781 and whose widest gap runs from 683 to 758. Half is carried by free paths of over 0.41 nm, in modes that hold 8.9% of the heat capacity. Half is carried by phonons that are faster than 1.7 km/s, and half by those that live longer than 0.28 ps. These medians follow whichever modes still carry the heat, so more scattering can raise them.", "By frequency, in steps of 50 cm⁻¹ from zero, the shares of the heat are 26, 23, 16, 6, 2, 6, 6, 6, 1 and 4%, with 3% above 500. By branch, counted from the lowest at each wavevector, the first 6 carry 9, 9, 5, 13, 1 and 1%, and the other 54 together 62%.", "These are the 8 modes with the largest shares of the heat on this mesh of 315 wavevectors, each with its number of equivalent wavevectors, its frequency, speed and lifetime, and their joint share: branch 4 at q = (0, 0, 1/5), ×2, 43 cm⁻¹, 5.1 km/s, 3.2 ps, 5.3%; branch 4 at q = (0, 1/9, 0), ×2, 32 cm⁻¹, 5.0 km/s, 1.3 ps, 1.5%; branch 2 at q = (1/7, 1/9, −1/5), ×4, 27 cm⁻¹, 2.7 km/s, 1.4 ps, 1.0%; branch 4 at q = (1/7, 0, −1/5), ×2, 45 cm⁻¹, 5.2 km/s, 0.56 ps, 1.0%; branch 4 at q = (1/7, 1/9, −1/5), ×4, 51 cm⁻¹, 4.3 km/s, 0.47 ps, 0.9%; branch 4 at q = (1/7, 0, 0), ×2, 50 cm⁻¹, 4.7 km/s, 0.62 ps, 0.9%; branch 1 at q = (0, 1/9, 0), ×2, 12 cm⁻¹, 2.2 km/s, 3.7 ps, 0.8%; branch 4 at q = (0, 1/9, 1/5), ×4, 46 cm⁻¹, 3.8 km/s, 0.55 ps, 0.8%. The modes nearest Γ also stand for the longer waves that the mesh misses, so their shares, and those of the lowest frequencies, depend on the mesh. The four-phonon rates are sampled at random, so the lifetime and share of a mode that is scattered mostly that way can be far off.", "It would be 19% higher without four-phonon scattering, the same with one isotope of each element, and the same by relaxation times, which treat every collision as resisting the flow. Tunnelling between modes gives 72% of it, or 0.64 W/(m K), which is left out of the shares of the heat above. In grains of 100 nm, whose walls scatter every phonon, it is 0.89 W/(m K), or 100% as much. That includes 0.64 W/(m K) of tunnelling, which was calculated again with the walls' scattering added to the modes' widths. Of the heat in those grains, tunnelling aside, half is carried below 104 cm⁻¹ and nine tenths below 385, and the lowest three branches carry 23%. With tunnelling, the conductivity within such a grain is 0.93 W/(m K) along a, 0.88 along b and 0.87 along c. Tunnelling isn't calculated again for the mean values without four-phonon scattering and with one isotope of each element, but is held at 0.64 W/(m K).", "By the fitted force constants, the lowest optical mode at Γ is 19 cm⁻¹, with 56% of its kinetic energy on Ba and 44% on O (21% on O2 and 20% on O3); and the lowest mode of the waves that double the cell, at q = (0, 0, 1/2), is 10 cm⁻¹, moving the atoms mostly along b, with 52% of its kinetic energy on Ba and 31% on O (15% on O2 and 14% on O3). Under 40 cm⁻¹ the fit can be off by tens of cm⁻¹, and can hide a weak instability. A mode can be low because its atoms are heavy, so these shares needn't show which atom is held most loosely.", "At 600 K its phonons are strongly damped. Heat then also shifts their frequencies, which is left out, and can change the value by a third or more.", "In its harmonic spectrum, by frozen waves, a mode at Γ or on the zone's boundary is too soft, beside the calculation's noise, to be sure of its frequency or that it's real."]}, "run_times": {"this_property": ["Drawing of randomly displaced supercells: 2 s on 4 vCPUs (Intel Xeon).", "r²SCAN single point, 52 runs: from 8 s (100 atoms, 2 k-points) to 32 s (100 atoms, 6 k-points) on 16 vCPUs (AMD EPYC), summing to 14 min.", "r²SCAN single point, 22 runs: from 19 s to 36 s (both of those: 60 atoms, 4 k-points) on 4 vCPUs (AMD EPYC), summing to 11 min.", "r²SCAN DFPT permittivity and Born charges with their ground state (20 atoms, 36 k-points, further k-points of its own for the field's response): 27 s on 16 vCPUs (AMD EPYC).", "phono3py and FourPhonon, phonon Boltzmann transport with three-phonon scattering and randomly sampled four-phonon processes, after a fit of force constants to given forces (20 atoms, 315 three-phonon q-points): 5.7 min on 16 vCPUs (AMD EPYC).", "Together these used 6.1 vCPU-hours."]}}